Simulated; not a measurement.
{"formula": "CsNaZnTe2", "space_group": "C2/c", "property": "electric field gradients and quadrupole couplings", "method": {"name": "r²SCAN+rVV10", "program": "dft", "known_error": "In our tests on 74 crystals, 83 quadrupole couplings of various elements lay typically 10% from the measured ones, and within 25% four times in five, though small ones can be far off."}, "notes": ["The gradients are for atoms at rest. Vzz is the tensor's principal value of largest size. A coupling is the size of eQVzz/h, for the isotope's tabulated quadrupole moment Q (Stone, IAEA, INDC(NDS)-0833, 2021).", "Spin–orbit coupling is left out, which can move the gradients at and beside Te. In our tests it moved some heavy elements' by next to nothing, and Bi's in Bi₂Se₃ by over half.", "The remaining notes are on the crystal's structure and ground state.", "The gap in r²SCAN+rVV10 is typically 20 to 30% too narrow, by our tests.", "With spin–orbit coupling a gap in r²SCAN+rVV10 is usually too narrow, so it needn't be nearer the real one than the gap without."], "values": {"sites": {"Cs": {"Vzz_1e21_V_per_m2": 4.51, "asymmetry": 0.43, "isotope": "133Cs", "quadrupole_coupling_size_MHz": 0.374, "highest_NQR_line_MHz": 0.079}, "Na": {"Vzz_1e21_V_per_m2": 0.75, "asymmetry": 0.06, "Vzz_axis": "at 66° to its shortest bond (to Te)", "isotope": "23Na", "quadrupole_coupling_size_MHz": 1.88, "highest_NQR_line_MHz": 0.943}, "Zn": {"Vzz_1e21_V_per_m2": -1.33, "asymmetry": 0.59, "isotope": "67Zn", "quadrupole_coupling_size_MHz": 3.92, "highest_NQR_line_MHz": 1.11}, "Te": {"Vzz_1e21_V_per_m2": -18.8, "asymmetry": 0.6}}}, "structure": {"cell": {"a": 8.818, "b": 13.281, "c": 7.204, "beta": 121.72}, "sites": [["Cs", "4e", 0, 0.1232, 0.25], ["Na", "4e", 0, 0.7556, 0.25], ["Zn", "4e", 0, 0.5007, 0.25], ["Te", "8f", 0.1835, 0.3918, 0.1237]], "relaxed_in": "r²SCAN+rVV10", "starting_structure": "a calculated one, made by putting other elements into a structure from the Materials Project or the Crystallography Open Database and relaxing it with the learned potential PET-OMat"}, "ground_state": {"method": "r²SCAN+rVV10", "program": "dft", "energy_above_hull_meV_per_atom": 24, "magnetic_order": "none"}, "run_times": {"this_property": ["r²SCAN+rVV10 single point with electric field gradients (10 atoms, 105 k-points): 13 s on 16 vCPUs (Intel Xeon)."]}}